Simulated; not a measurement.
{"formula": "C9H12N2O", "space_group": "P2_1", "property": "electric field gradients and quadrupole couplings", "method": {"name": "r²SCAN+rVV10", "program": "dft", "known_error": "In our tests on 74 crystals, 83 quadrupole couplings of various elements lay typically 10% from the measured ones, and within 25% four times in five, though small ones can be far off."}, "notes": ["The gradients are for atoms at rest. Vzz is the tensor's principal value of largest size. A coupling is the size of eQVzz/h, for the isotope's tabulated quadrupole moment Q (Stone, IAEA, INDC(NDS)-0833, 2021). A site's number counts its element's sites in the structure's order.", "Our tests had no ²H, and no ¹⁴N in a molecule. Where water or a CH₃, NH₃ or NH₄ group turns, a measured coupling is an average, and can be far smaller.", "The remaining notes are on the crystal's structure and ground state.", "In a crystal of molecules, the gap in r²SCAN+rVV10 was typically 35 to 45% narrower than by G₀W₀ in our tests."], "caution": "Some of these results are doubtful; see the notes after them.", "values": {"sites": {"C1": {"Vzz_1e21_V_per_m2": 2.16, "asymmetry": 0.19}, "C2": {"Vzz_1e21_V_per_m2": 2.93, "asymmetry": 0.22}, "C3": {"Vzz_1e21_V_per_m2": 2.85, "asymmetry": 0.28}, "C4": {"Vzz_1e21_V_per_m2": -1.1, "asymmetry": 0.92}, "C5": {"Vzz_1e21_V_per_m2": 1.9, "asymmetry": 0.51}, "C6": {"Vzz_1e21_V_per_m2": 3.31, "asymmetry": 0.41}, "C7": {"Vzz_1e21_V_per_m2": -2.59, "asymmetry": 0.92}, "C8": {"Vzz_1e21_V_per_m2": 0.59, "asymmetry": 0.69}, "C9": {"Vzz_1e21_V_per_m2": 3.15, "asymmetry": 0.18}, "H1": {"Vzz_1e21_V_per_m2": 2.95, "asymmetry": 0.09, "isotope": "2H", "quadrupole_coupling_size_MHz": 0.204, "highest_NQR_line_MHz": 0.157}, "H2": {"Vzz_1e21_V_per_m2": 2.84, "asymmetry": 0.07, "isotope": "2H", "quadrupole_coupling_size_MHz": 0.196, "highest_NQR_line_MHz": 0.151}, "H3": {"Vzz_1e21_V_per_m2": 2.85, "asymmetry": 0.07, "isotope": "2H", "quadrupole_coupling_size_MHz": 0.197, "highest_NQR_line_MHz": 0.151}, "H4": {"Vzz_1e21_V_per_m2": 3.32, "asymmetry": 0.17, "isotope": "2H", "quadrupole_coupling_size_MHz": 0.229, "highest_NQR_line_MHz": 0.182}, "H5": {"Vzz_1e21_V_per_m2": 2.84, "asymmetry": 0.03, "isotope": "2H", "quadrupole_coupling_size_MHz": 0.196, "highest_NQR_line_MHz": 0.149}, "H6": {"Vzz_1e21_V_per_m2": 2.73, "asymmetry": 0.06, "isotope": "2H", "quadrupole_coupling_size_MHz": 0.189, "highest_NQR_line_MHz": 0.144}, "H7": {"Vzz_1e21_V_per_m2": 2.71, "asymmetry": 0.03, "isotope": "2H", "quadrupole_coupling_size_MHz": 0.187, "highest_NQR_line_MHz": 0.142}, "H8": {"Vzz_1e21_V_per_m2": 2.79, "asymmetry": 0.08, "isotope": "2H", "quadrupole_coupling_size_MHz": 0.193, "highest_NQR_line_MHz": 0.148}, "H9": {"Vzz_1e21_V_per_m2": 2.75, "asymmetry": 0.03, "isotope": "2H", "quadrupole_coupling_size_MHz": 0.19, "highest_NQR_line_MHz": 0.144}, "H10": {"Vzz_1e21_V_per_m2": 2.8, "asymmetry": 0.05, "isotope": "2H", "quadrupole_coupling_size_MHz": 0.193, "highest_NQR_line_MHz": 0.147}, "H11": {"Vzz_1e21_V_per_m2": 3.47, "asymmetry": 0.17, "isotope": "2H", "quadrupole_coupling_size_MHz": 0.239, "highest_NQR_line_MHz": 0.19}, "H12": {"Vzz_1e21_V_per_m2": 3.47, "asymmetry": 0.16, "isotope": "2H", "quadrupole_coupling_size_MHz": 0.24, "highest_NQR_line_MHz": 0.189}, "O": {"Vzz_1e21_V_per_m2": -13.9, "asymmetry": 0.49, "isotope": "17O", "quadrupole_coupling_size_MHz": 8.58, "highest_NQR_line_MHz": 2.47}, "N1": {"Vzz_1e21_V_per_m2": -7.17, "asymmetry": 0.35, "Vzz_axis": "at 88° to the line to its nearest atom, an H", "isotope": "14N", "quadrupole_coupling_size_MHz": 3.54, "highest_NQR_line_MHz": 2.97}, "N2": {"Vzz_1e21_V_per_m2": -7.66, "asymmetry": 0.33, "Vzz_axis": "at 74° to the line to its nearest atom, an H", "isotope": "14N", "quadrupole_coupling_size_MHz": 3.79, "highest_NQR_line_MHz": 3.16}}}, "structure": {"cell": {"a": 9.571, "b": 4.938, "c": 9.612, "beta": 119.17}, "sites": [["C", "2a", 0.0351, 0.0094, 0.2536], ["C", "2a", 0.096, 1, 0.4169], ["C", "2a", 0.0995, 0.8391, 0.1836], ["C", "2a", 0.2187, 0.82, 0.5117], ["C", "2a", 0.2235, 0.6613, 0.2735], ["C", "2a", 0.2734, 0.7974, 0.6849], ["C", "2a", 0.2833, 0.6475, 0.4398], ["C", "2a", 0.2965, 0.4862, 0.1988], ["C", "2a", 0.3084, 0.0268, 0.926], ["H", "2a", 0.0622, 0.6461, 0.8179], ["H", "2a", 0.0448, 0.128, 0.4721], ["H", "2a", 0.0525, 0.8452, 0.0553], ["H", "2a", 0.2438, 0.205, 0.7049], ["H", "2a", 0.2381, 0.5172, 0.0705], ["H", "2a", 0.2024, 1.055, 0.9396], ["H", "2a", 0.2872, 0.2708, 0.2204], ["H", "2a", 0.3905, 0.1938, 0.9852], ["H", "2a", 0.4244, 0.529, 0.2475], ["H", "2a", 0.3665, 0.837, 0.9813], ["H", "2a", 0.4292, 0.3202, 0.4755], ["H", "2a", 0.4262, 0.4422, 0.6397], ["O", "2a", 0.3222, 0.5782, 0.7573], ["N", "2a", 0.2648, 0.0217, 0.7592], ["N", "2a", 0.4119, 0.4821, 0.5302]], "relaxed_in": "r²SCAN+rVV10", "starting_structure": "a measured one from the Crystallography Open Database"}, "ground_state": {"method": "r²SCAN+rVV10", "program": "dft", "energy_above_hull_meV_per_atom": 115, "magnetic_order": "none"}, "notes_on_the_results": {"notes": ["By Löwdin's projections, N1's p orbital along the axis of Vzz holds 1.59 electrons, and the two across it 1.24 each on average; N2's p orbital along the axis of Vzz holds 1.70 electrons, and the two across it 1.28 each on average. These counts move charge from anions to cations, so they compare only between sites with like neighbours, and to about 0.03 electron. In our tests such counts followed large changes of a gradient, but not always those of about 10%.", "Where the asymmetry is near 1, Vzz's sign and axis say little.", "The remaining notes are on the crystal's structure and ground state.", "Its volume ends 7% smaller than in the measured structure from which it began. The calculation leaves out thermal and zero-point expansion."]}, "run_times": {"this_property": ["r²SCAN+rVV10 single point with electric field gradients (48 atoms, 112 k-points): 18 s on 16 vCPUs (AMD EPYC).", "r²SCAN+rVV10 single point (48 atoms, 112 k-points): 29 s on 16 vCPUs (AMD EPYC).", "Together these used 13 vCPU-minutes."]}}